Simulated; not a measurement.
{"material": "amorphous Si₇₉B₁₁Al₁₀ oxynitride with 17% N", "family": "silicate glasses and oxynitrides", "design": {"base": "Si", "second": "B", "second_percent": 11, "third": "Al", "third_percent": 10, "fourth": null, "fourth_percent": 0, "nitrogen": 17}, "nominal_atomic_percent": {"Al": 3.64, "B": 4.01, "N": 10.81, "O": 52.78, "Si": 28.76}, "method": "One cell of this glass, which learned potentials quenched from the melt and DFT then relaxed. One cell's values scatter about the glass's. Springs kept the hot anions from pairing. So fast a quench leaves more disorder than a real glass has, and the composition may really crystallise or unmix. VASP then calculated the cells in r²SCAN+rVV10 at one k-point, without spin. A cell counts as relaxed if no force is over 0.15 eV/Å. A learned potential proposes how the ions follow a strain or a field, and directions in which it slides are pinned. That can leave one cell's modulus a fifth too high. The moduli are Voigt's averages, an upper bound. Neighbours are counted within 1.32 times the cation's usual distance to its three nearest anions, and their means are over the cations. The mean bond length averages each kind of bond's median. The formation energy is from the elements' crystals and molecules, whose runs had their own cutoff and k-meshes, with no correction. The electrons' responses are plain r²SCAN's. The spectrum is of independent electrons on a finer mesh, with the empty bands raised by HSE06's shift. Tauc's line is fitted where α is 30,000 to 200,000 per cm, and no gap is given where it ends well below the cells' lowest transitions. The index is at 633 nm, from ε∞ in a finite field, with that spectrum's dispersion.", "check_against_measurements": {"summary": "Against measurements on dense films and bulk glasses of oxides and oxynitrides, this method's mean error, and its root-mean-square error in a change, were: density 1% low and 5% (45 cases); Young's modulus 18% low and 21% (29 cases); index 1% high and 3% (34 cases); dielectric constant κ 3% low and 37% (76 cases); Tauc gap 13% low and 23% (31 cases, and 1 with no value). Over amorphous materials of all sorts, they were 1% high and 2% for 50 bond lengths, and 1% high and 13% for 53 coordination numbers. No formation energy or thermal conductivity was compared.", "properties": {"density": {"bar": "met", "least_change_taken_as_resolved": "12%"}, "Young's modulus": {"bar": "missed, with an error in a change of 21% (23% among films), against a bar of 11% and 64% for predicting no change", "least_change_taken_as_resolved": "26%"}, "refractive index": {"bar": "missed, with an error in a change of 4.1% among films, against a bar of 3.5% and 19% for predicting no change", "least_change_taken_as_resolved": "7%"}, "dielectric constant κ": {"bar": "missed, with an error in a change of 37% (45% among films), against a bar of 15% and 90% for predicting no change", "least_change_taken_as_resolved": "57%"}, "Tauc gap": {"bar": "missed, with an error in a change of 23%, against a bar of 9% and 39% for predicting no change", "least_change_taken_as_resolved": "26%"}, "mean bond length": {"bar": "missed, with an error in a change of 2.7% among films, against a bar of 2% and 22% for predicting no change", "least_change_taken_as_resolved": "4%"}, "mean coordination number": {"bar": "missed, with an error in a change of 13% (15% among films), against a bar of 10% and 69% for predicting no change", "least_change_taken_as_resolved": "17%"}}}, "caution": "Some of these results are doubtful; see the notes after them.", "atoms_in_the_cell": {"Al": 4, "B": 4, "N": 10, "O": 53, "Si": 28}, "density_g_per_cm3": 2.334, "youngs_modulus_gpa": 89.893, "mean_coordination": 3.917, "mean_bond_length_angstrom": 1.637, "formation_energy_ev_per_atom": -2.568, "static_dielectric_constant": 4.684, "refractive_index": 1.55, "tauc_gap_ev": 6.138, "bulk_modulus_gpa": 57.408, "shear_modulus_gpa": 36.276, "electronic_dielectric_constant": 2.368, "hse06_gap_between_levels_at_gamma_ev": 4.928, "failures": [], "structure_from_the_learned_potential": {"cubic_cell_side_angstrom": 11.123, "positions_angstrom": {"Al": [[4.523, 3.347, 2.746], [10.167, 1.543, 8.051], [6.17, 4.517, 0.528], [8.366, 6.852, 2.142]], "B": [[0.536, 8.793, 10.711], [1.572, 3.813, 10.873], [2.8, 9.421, 6.861], [2.671, 7.688, 3.037]], "N": [[8.755, 6.661, 9.101], [4.153, 9.674, 6.464], [10.892, 9.841, 0.291], [10.115, 7.873, 4.862], [9.479, 3.102, 8.743], [2.181, 9.871, 8.152], [2.229, 8.406, 6.063], [3.471, 4.79, 2.469], [0.802, 1.347, 7.456], [5.675, 3.032, 1.397]], "O": [[10.91, 7.57, 7.343], [7.895, 6.452, 3.922], [5.108, 5.851, 0.515], [6.319, 7.077, 8.099], [6.627, 10.254, 7.617], [0.714, 3.204, 9.983], [7.502, 3.895, 10.491], [7.258, 4.646, 7.969], [8.762, 9.108, 6.858], [3.395, 0.404, 3.998], [10.002, 4.718, 10.936], [8.941, 2.839, 1.378], [5.43, 0.725, 5.792], [2.715, 4.38, 10.435], [10.924, 7.926, 9.972], [10.038, 7.205, 2.268], [1.669, 0.114, 1.878], [3.028, 1.929, 6.005], [8.645, 9.844, 9.381], [2.757, 2.434, 2.523], [1.31, 5.869, 5.917], [10.071, 5.158, 4.911], [4.602, 3.007, 9.44], [6.884, 2.132, 8.588], [5.825, 8.205, 4.879], [5.794, 0.987, 10.636], [8.292, 6.424, 6.424], [4.3, 5.442, 8.626], [8.87, 0.573, 7.459], [1.904, 8.762, 10.594], [1.956, 7.098, 8.408], [1.026, 4.357, 3.603], [0.013, 10.07, 6.559], [9.134, 0.761, 10.866], [0.713, 3.386, 5.956], [7.162, 8.106, 2.337], [5.422, 6.308, 3.053], [4.875, 2.669, 4.257], [1.345, 7.44, 3.298], [2.502, 3.585, 7.882], [10.871, 11.066, 9.077], [4.135, 8.104, 9.018], [3.193, 7.347, 1.795], [4.28, 6.926, 6.49], [7.861, 5.318, 1.314], [1.183, 3.878, 1.053], [11.11, 9.585, 3.02], [3.577, 8.169, 3.913], [4.427, 0.634, 1.66], [0.018, 5.445, 8.761], [7.27, 0.815, 1.644], [4.662, 0.628, 8.273], [10.063, 0.595, 2.092]], "Si": [[5.8, 1.375, 1.085], [3.024, 0.788, 2.479], [9.816, 10.549, 10.247], [3.5, 4.12, 9.02], [8.208, 10.284, 7.839], [7.803, 3.423, 8.831], [2.034, 3.975, 2.416], [7.693, 6.249, 7.939], [0.831, 10.823, 7.79], [1.802, 2.544, 6.836], [5.455, 1.656, 9.216], [10.222, 8.767, 6.317], [4.206, 1.438, 5.016], [5.243, 10.834, 7.043], [9.099, 6.449, 5.071], [10.59, 4.129, 9.516], [4.16, 8.231, 5.454], [1.464, 7.168, 6.848], [8.715, 4.168, 0.528], [8.801, 1.217, 1.273], [10.33, 6.878, 8.883], [2.561, 8.472, 9.121], [10.953, 8.01, 3.338], [4.277, 6.14, 1.877], [6.427, 7.433, 3.623], [0.509, 4.72, 5.094], [0.131, 10.626, 1.808], [4.735, 6.89, 8.053]]}}, "structure_relaxed_by_dft": {"cubic_cell_side_angstrom": 11.106, "positions_angstrom": {"Al": [[4.518, 3.357, 2.741], [10.143, 1.531, 8.037], [6.168, 4.52, 0.522], [8.347, 6.851, 2.122]], "B": [[0.538, 8.778, 10.7], [1.556, 3.798, 10.861], [2.79, 9.412, 6.842], [2.665, 7.682, 3.021]], "N": [[8.752, 6.628, 9.079], [4.141, 9.662, 6.451], [10.875, 9.825, 0.295], [10.101, 7.86, 4.848], [9.458, 3.101, 8.713], [2.178, 9.851, 8.143], [2.232, 8.389, 6.044], [3.454, 4.796, 2.458], [0.8, 1.347, 7.464], [5.674, 3.04, 1.399]], "O": [[10.897, 7.559, 7.327], [7.882, 6.442, 3.904], [5.095, 5.843, 0.492], [6.316, 7.073, 8.088], [6.608, 10.215, 7.607], [0.701, 3.179, 9.97], [7.492, 3.886, 10.464], [7.227, 4.638, 7.946], [8.755, 9.08, 6.859], [3.393, 0.406, 4.005], [9.994, 4.724, 10.903], [8.938, 2.847, 1.374], [5.426, 0.734, 5.799], [2.697, 4.376, 10.423], [10.917, 7.913, 9.949], [10.022, 7.193, 2.252], [1.678, 0.111, 1.874], [3.024, 1.931, 6.011], [8.617, 9.815, 9.379], [2.763, 2.434, 2.522], [1.306, 5.858, 5.909], [10.051, 5.148, 4.897], [4.585, 2.996, 9.436], [6.862, 2.124, 8.564], [5.812, 8.191, 4.87], [5.804, 0.987, 10.63], [8.272, 6.42, 6.407], [4.296, 5.435, 8.617], [8.847, 0.56, 7.455], [1.911, 8.748, 10.591], [1.965, 7.092, 8.393], [1.026, 4.332, 3.611], [0.021, 10.057, 6.548], [9.119, 0.766, 10.854], [0.696, 3.38, 5.967], [7.143, 8.103, 2.323], [5.412, 6.295, 3.034], [4.861, 2.675, 4.251], [1.343, 7.414, 3.284], [2.492, 3.593, 7.875], [10.84, 11.039, 9.066], [4.141, 8.092, 9.014], [3.189, 7.351, 1.774], [4.28, 6.909, 6.478], [7.844, 5.319, 1.296], [1.165, 3.86, 1.058], [0.001, 9.569, 3.016], [3.572, 8.173, 3.894], [4.436, 0.638, 1.668], [0.04, 5.432, 8.736], [7.272, 0.817, 1.667], [4.647, 0.609, 8.278], [10.061, 0.606, 2.099]], "Si": [[5.807, 1.383, 1.096], [3.028, 0.788, 2.481], [9.789, 10.526, 10.241], [3.493, 4.118, 9.016], [8.188, 10.253, 7.836], [7.783, 3.416, 8.804], [2.027, 3.967, 2.414], [7.68, 6.235, 7.922], [0.83, 10.806, 7.79], [1.793, 2.541, 6.841], [5.444, 1.648, 9.212], [10.211, 8.757, 6.3], [4.201, 1.445, 5.019], [5.231, 10.812, 7.039], [9.08, 6.441, 5.057], [10.575, 4.118, 9.486], [4.141, 8.219, 5.443], [1.464, 7.155, 6.837], [8.71, 4.17, 0.516], [8.798, 1.225, 1.281], [10.324, 6.861, 8.867], [2.569, 8.465, 9.119], [10.938, 7.994, 3.325], [4.264, 6.135, 1.855], [6.41, 7.425, 3.609], [0.504, 4.705, 5.093], [0.139, 10.615, 1.807], [4.734, 6.88, 8.042]]}}, "notes_on_the_results": {"known_limit": "Over the 6 cells of amorphous Si₇₉B₁₁Al₁₀ oxynitride with 17% N, 2 of the 24 B atoms have only two neighbours. The learned potential's fast quench often leaves such atoms, so boron's coordination here, and the properties that depend on it, needn't be a real glass's."}, "run_times": ["melt and quench on the learned potential PET-MAD-S 1.6 (with VASP's single points, to correct its pressure), 6 runs (96 to 104 atoms): 3,167 to 3,645 s each on 4 vCPUs (Intel Xeon).", "r²SCAN+rVV10 relaxation in VASP, 6 runs (96 to 104 atoms): 293 to 505 s each on 16 vCPUs (AMD EPYC).", "r²SCAN response to a field in VASP, 4 runs (96 to 99 atoms): 1,076 to 1,813 s each on 16 vCPUs (AMD EPYC).", "r²SCAN response to a field in VASP (again, by damped steps, as the Born charges had missed their sum rule), 4 runs (96 to 99 atoms): 1,538 to 3,022 s each on 16 vCPUs (AMD EPYC).", "r²SCAN+rVV10 force constants in VASP, 4 runs (96 to 99 atoms): 400 to 775 s each on 16 vCPUs (AMD EPYC).", "r²SCAN+rVV10 elastic constants in VASP, 6 runs (96 to 104 atoms): 730 to 1,200 s each on 16 vCPUs (AMD EPYC, Intel Xeon).", "HSE06 levels in VASP, 4 runs (96 to 99 atoms): 84 to 132 s each on 16 vCPUs (AMD EPYC, Intel Xeon).", "r²SCAN optical spectrum in VASP, 4 runs (96 to 99 atoms): 399 to 890 s each on 16 vCPUs (AMD EPYC)."]}